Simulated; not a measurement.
{"formula": "Na2S2", "space_group": "P6_3/mmc", "property": "relaxed structure and ground state", "method": {"name": "PBE", "program": "VASP 6.6.1", "in_general": "The crystal is relaxed with density functional theory in VASP, a plane-wave PAW code, using PBE, a GGA functional, with spin. DFT starts from a learned potential's guess (PET-MAD or PET-OMat) where that lies near the starting structure, and from the starting structure too where the guess goes far. A few collinear magnetic orders are tried wherever a moment survives, and the relaxation keeps the starting symmetry unless such an order lowers it. All this is at 0 K, for perfectly ordered crystals, without zero-point energy, spin–orbit coupling, a Hubbard U or long-range dispersion forces. VASP gives the energies, forces and stresses, and our own optimiser moves the atoms and the cell, with the stress corrected for the finite cutoff.", "caveats": ["This is β-Na₂S₂, one of its two hexagonal forms."]}, "notes": ["Its formula, as written here, counts as 2 formula units."], "values": {"volume_Å3_per_atom": 22.72, "density_g_per_cm3": 2.01, "formation_energy_eV_per_atom": -0.84, "band_gap_eV": 1.22, "least_direct_gap_eV": 1.22, "magnetic_order": "none"}, "structure": {"cell": {"a": 4.514, "c": 10.301}, "sites": [["Na", "2a", 0, 0, 0], ["Na", "2c", "1/3", "2/3", 0.25], ["S", "4f", "1/3", "2/3", 0.6445]], "relaxed_in": "PBE", "starting_structure": "a calculated one from the Materials Project", "before_relaxation": {"space_group": "P6_3/mmc", "cell": {"a": 4.452, "c": 10.176}, "sites": [["Na", "2a", 0, 0, 0], ["Na", "2c", "1/3", "2/3", 0.25], ["S", "4f", "1/3", "2/3", 0.6442]]}}, "notes_on_the_results": {"notes": ["Relaxed Na₂S₂ (its formula unit is taken as NaS): space group P6_3/mmc, 8 atoms in the primitive cell, 22.72 Å³ per atom, 2.01 g/cm³", "Neighbours: Na1 has 6 S at 3.00 Å [NaS₆ octahedron, angles 82 to 98°]. Na2 has 6 S at 2.82 Å. S has 1 S at 2.17 Å and 6 Na (3 at 2.82 and 3 at 3.00 Å). The shortest Na–Na distance is 3.66 Å.", "Formation energy: −0.840 eV per atom, from bcc Na (space group Im-3m) and orthorhombic S₈ (space group Fddd).", "Magnetism: no moments survive from a start with parallel spins.", "Band gap (PBE): 1.22 eV, direct, at Γ."]}, "run_times": {"this_calculation": ["VASP, PBE single point, 2 runs (8 atoms): 17 s (147 k-points) and 18 s (32 k-points, spin-polarised, light settings) on 16 vCPUs (Intel Xeon).", "The learned potential PET-OMat, finite-difference Hessian to precondition DFT's relaxation (8 atoms): 8 s on 4 vCPUs (Intel Xeon).", "VASP, PBE relaxation (8 atoms, 32 k-points, 3 steps): 16 s on 16 vCPUs (Intel Xeon).", "VASP, PBE single point with band energies (8 atoms, 75 k-points, bands at 48 k-points): 27 s on 16 vCPUs (AMD EPYC).", "Together these used 21 vCPU-minutes."]}}